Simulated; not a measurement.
{"formula": "RuIn3", "space_group": "P4_2/mnm", "property": "relaxed structure and ground state", "method": {"name": "vdW-DF2", "program": "VASP 6.6.1", "in_general": "The crystal is relaxed with density functional theory in VASP, a plane-wave PAW code, using vdW-DF2, a nonlocal van der Waals functional, with spin. DFT starts from a learned potential's guess (PET-MAD or PET-OMat) where that lies near the starting structure, and from the starting structure too where the guess goes far. A few collinear magnetic orders are tried wherever a moment survives, and the relaxation keeps the starting symmetry unless such an order lowers it. All this is at 0 K, for perfectly ordered crystals, without zero-point energy, spin–orbit coupling or a Hubbard U. VASP gives the energies, forces and stresses, and our own optimiser moves the atoms and the cell, with the stress corrected for the finite cutoff."}, "structure": {"cell": {"a": 7.313, "c": 7.654}, "sites": [["Ru", "4f", 0.1586, 0.1586, 0], ["In", "4c", 0, 0.5, 0], ["In", "8j", 0.3456, 0.3456, 0.2638]], "relaxed_in": "vdW-DF2", "starting_structure": "a calculated one from the Materials Project", "before_relaxation": {"space_group": "P4_2/mnm", "cell": {"a": 7.029, "c": 7.314}, "sites": [["Ru", "4f", 0.1559, 0.1559, 0], ["In", "4c", 0, 0.5, 0], ["In", "8j", 0.3447, 0.3447, 0.2635]]}}, "values": {"volume_Å3_per_atom": 25.58, "density_g_per_cm3": 7.23, "formation_energy_eV_per_atom": -0.055, "band_gap_eV": 0.22, "least_direct_gap_eV": 0.42, "magnetic_order": "none"}, "notes_on_the_results": {"notes": ["Relaxed RuIn₃: space group P4_2/mnm, 16 atoms in the primitive cell, 25.58 Å³ per atom, 7.23 g/cm³", "Neighbours: Ru has 8 In (2 at 2.75, 2 at 2.80 and 4 at 2.92 Å) and 1 Ru at 3.28 Å. In1 has 2 Ru at 2.75 Å (180° apart) and 8 In (4 at 3.31 and 4 at 3.43 Å). In2 has 3 Ru (1 at 2.80 and 2 at 2.92 Å) and 5 In (1 at 3.19, 2 at 3.31 and 2 at 3.43 Å).", "Formation energy: −0.055 eV per atom, from hcp Ru (space group P6_3/mmc) and tetragonal In (space group I4/mmm).", "Magnetism: no moments survive from a start with parallel spins.", "Band gap (vdW-DF2): 0.22 eV, indirect, from a point near k = (0.44, 0.44, 0.5) to a point near k = (0.36, 0.36, 0). The least direct gap is 0.42 eV, at a point near k = (0.43, 0.43, 0.5). Here k is in the reciprocal axes of the conventional cell."]}, "run_times": {"this_calculation": ["VASP, vdW-DF2 single point, 3 runs (16 atoms): from 1.8 min (48 k-points) to 2.8 min (64 k-points) on 32 vCPUs, summing to 7.3 min.", "The learned potential PET-OMat, finite-difference Hessian to precondition DFT's relaxation (16 atoms): 13 s on 4 vCPUs (Intel Xeon).", "VASP, vdW-DF2 relaxation (16 atoms, 36 k-points, 4 steps): 6.0 min on 32 vCPUs (Intel Xeon).", "VASP, vdW-DF2 single point with band energies (16 atoms, 48 k-points, bands at 118 k-points): 20 min on 32 vCPUs (AMD EPYC).", "Together these used 18 vCPU-hours."]}}